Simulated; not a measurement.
{"formula": "Ba2PdZn7", "space_group": "P-4m2", "property": "optical response and colour of a metal", "method": {"name": "r²SCAN", "program": "dft", "known_error": "In our tests on 21 metals, its reflectance near 633 nm missed the measured one by 4 percentage points in the median, but by 19 to 28 in copper, TiN and AuAl₂, and in an earlier test by 38 in VN."}, "notes": ["The spectrum is that of independent particles, without local fields or spin–orbit coupling. The free electrons' damping isn't calculated, but taken as 0.1 eV. The transitions between bands are smeared by 0.1 eV, and their lifetimes, which would smooth peaks and dips, are left out.", "A reflectance is a flat surface's at normal incidence, and the colour is that of its mirror reflection in daylight. They and ε are means over polarisations. The film is free-standing and has that mean ε, and the sunlight is AM1.5G. The sphere is far smaller than the wavelength, and a value for a range is a mean over photon energy.", "The lowest plasmon is taken as the first energy at which ε₁ rises through zero with an ε₂ under 2, or under 5 if that zero is sharp. The strongest peak of energy loss can lie far higher. Over 8 eV ε₁ often grazes zero, so the plasmon can be many eV wide, and another zero could have counted. Its energy hasn't been tested against measurement."], "values": {"unscreened_plasma_energy_of_free_electrons_eV": 4.23, "least_unscreened_plasma_energy_over_polarisations_eV": 3.42, "polarisation_of_plasmon_and_onset": "across c", "lowest_plasmon_eV": 10.03, "interband_onset_eV": null, "reflectance_percent": {"450 nm": 60, "550 nm": 63, "633 nm": 70, "650 nm": 71}, "permittivity_at_633_nm": {"ε1": -12, "ε2": 13}, "interband_ε2": {"0.5 eV": 105, "0.75 eV": 57, "1 eV": 39, "1.25 eV": 29, "1.5 eV": 21, "2 eV": 12, "3 eV": 6.6, "5 eV": 4.6}, "plasmonic_quality_−ε1/ε2_at_633_nm": 0.94, "colour_CIELAB": {"L*": 84, "a*": 2, "b*": 4, "C*": 4}, "sunlight_absorbed_by_an_opaque_piece_percent": 30, "daylight_through_a_10_nm_film_percent": 32, "width_of_hyperbolic_range_eV": 0.0, "absorption_of_a_small_sphere_in_water_um2_per_um3": {"400 to 700 nm": 24, "700 to 1350 nm": 4.1}, "mean_interband_ε2_from_800_to_2500_nm": 45}, "structure": {"cell": {"a": 4.488, "c": 10.757}, "sites": [["Ba", "2g", 0, 0.5, 0.2459], ["Pd", "1a", 0, 0, 0], ["Zn", "1b", 0.5, 0.5, 0], ["Zn", "1c", 0.5, 0.5, 0.5], ["Zn", "1d", 0, 0, 0.5], ["Zn", "2g", 0, 0.5, 0.6201], ["Zn", "2g", 0, 0.5, 0.8812]], "relaxed_in": "r²SCAN", "starting_structure": "a calculated one from the Alexandria database"}, "ground_state": {"method": "r²SCAN", "program": "dft", "energy_above_hull_meV_per_atom": 74, "magnetic_order": "none"}, "notes_on_the_results": {"notes": ["The free electrons' plasma energy is 4.23 eV (4.6 across c and 3.4 along c). The plasmon is given for light polarised across c, where the crystal conducts best. With the transitions between bands, the lowest plasmon lies at 10.03 eV, where that polarisation's ε₁ rises through zero and ε₂, with the free electrons' part, is 0.90.", "For light polarised across c, the ε₂ of the transitions between bands is already over 1 at 0.3 eV, the lowest energy that is looked at, so no onset is given. A clear window, in which it stays under 1 just above the plasmon, is looked for only where the plasmon lies under 5 eV.", "The absorption of a small sphere of it in water has no strong, clear peak between 0.5 and 5 eV, but rises to 108 μm² per μm³ by 5 eV. The sphere's plasmon needs ε₁ near −3.5 and a small ε₂.", "From 3.51 eV to 3.61 eV, ε₁ is negative for one polarisation and positive for another, and that is the widest of several such stretches. But to count as hyperbolic it has to be larger in size than ε₂ in both, and no such range is 0.05 eV wide. Within that stretch it comes nearest at 3.56 eV, where ε is −3.9 + 4.8i across c and 0.34 + 8.2i along c."]}, "run_times": {"this_property": ["r²SCAN single point with independent-particle optics (10 atoms, 294 k-points, 147-point k-mesh for the optics, 142 bands, k·p interpolation between the k-points): 90 s on 4 vCPUs (AMD EPYC)."]}}